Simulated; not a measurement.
{"formula": "Ag5SbS4", "space_group": "Cmc2_1", "property": "Seebeck coefficient against doping and temperature", "of": {"carriers": "holes"}, "method": {"name": "Boltzmann equation at a constant relaxation time, on r²SCAN's bands with spin–orbit coupling", "program": "The DFT code and BoltzTraP2 26.3.1", "known_error": "In our tests on 18 doped crystals with gaps under 1 eV in r²SCAN, it missed 76 measured coefficients by 24 μV/K in the median, and nine in ten by under 100. Our checks add no k-points between the lines that a note describes, so a value can occasionally be off by several times what they show, above all where many bands cross near an edge, as in a supercell."}, "notes": ["Each mass is that of one parabolic band with as many holes and the same conductivity or Seebeck coefficient. Those are of the holes alone, and count the undoped crystal's own among them.", "The values without an axis are for grains of all orientations side by side.", "While one sign of carrier conducts, the coefficient depends on how the relaxation time changes with energy, and not on its length. The second set of values has scattering in proportion to the density of states, which in doped crystals missed measurements by more, nearly always falling short, and sometimes had the wrong sign.", "The highest power factor is sought among the dopings of 10¹⁷ to 10²¹ per cm³ that give the coefficient the carriers' own sign, and leave the Fermi level within 0.5 eV of the gap.", "Doping only moves the Fermi level in the static crystal's bands, which is crude at 10²¹ per cm³. Phonon drag and polarons are left out, and whether the crystal can be so doped or so heated isn't calculated.", "The remaining notes are on the crystal's structure and ground state.", "r²SCAN puts Cu's and Ag's filled d levels too high, so such a compound's gap is typically 0.6 to 1.1 eV too narrow, and can close."], "caution": "Some of these results are doubtful; see the notes after them.", "values": {"net_doping_per_cm3": [1e+18, 1e+19, 1e+20, 1e+21], "seebeck_coefficient_microvolt_per_K": {"300 K": [598, 402, 221, 64], "600 K": [690, 492, 296, 110], "900 K": [495, 531, 336, 144]}, "seebeck_coefficient_with_scattering_by_density_of_states_microvolt_per_K": {"300 K": [494, 300, 137, 53], "600 K": [624, 430, 241, 80], "900 K": [-334, 443, 288, 104]}, "seebeck_coefficient_by_axis_microvolt_per_K": {"a": {"300 K": [602, 406, 224, 58], "600 K": [686, 487, 291, 99], "900 K": [579, 521, 324, 128]}, "b": {"300 K": [null, null, null, null], "600 K": [null, null, null, 160], "900 K": [null, null, null, 197]}, "c": {"300 K": [599, 403, 222, 69], "600 K": [697, 499, 304, 122], "900 K": [418, 542, 350, 161]}}, "conductivity_over_relaxation_time_1e18_per_ohm_m_s": {"300 K": [0.022, 0.21, 2.1, 18], "600 K": [0.018, 0.18, 1.8, 16], "900 K": [0.02, 0.16, 1.6, 14]}, "conductivity_over_relaxation_time_by_axis_1e18_per_ohm_m_s": {"a": {"300 K": [0.044, 0.44, 4.2, 36], "600 K": [0.037, 0.37, 3.7, 31], "900 K": [0.036, 0.31, 3.0, 26]}, "b": {"300 K": [null, null, null, null], "600 K": [null, null, null, 4.3], "900 K": [0.0067, null, null, 4.4]}, "c": {"300 K": [0.016, 0.16, 1.5, 13], "600 K": [0.014, 0.14, 1.4, 12], "900 K": [0.017, 0.13, 1.2, 11]}}, "undoped_seebeck_coefficient_microvolt_per_K": {"600 K": -537, "900 K": -372}, "undoped_seebeck_coefficient_with_scattering_by_density_of_states_microvolt_per_K": {"600 K": -811, "900 K": -536}, "undoped_seebeck_coefficient_by_axis_microvolt_per_K": {"a": {"600 K": -312, "900 K": -207}, "b": {"600 K": -792, "900 K": -556}, "c": {"600 K": -655, "900 K": -451}}, "undoped_conductivity_over_relaxation_time_1e18_per_ohm_m_s": {"600 K": 0.0004, "900 K": 0.018}, "undoped_conductivity_over_relaxation_time_by_axis_1e18_per_ohm_m_s": {"a": {"600 K": 0.00052, "900 K": 0.022}, "b": {"600 K": 0.00025, "900 K": 0.012}, "c": {"600 K": 0.00044, "900 K": 0.019}}, "undoped_carriers_of_each_sign_per_cm3": {"600 K": 4000000000000000.0, "900 K": 2.2e+17}, "fermi_level_below_the_valence_band_top_eV": {"300 K": [-0.1, -0.04, 0.02, 0.14], "600 K": [-0.28, -0.16, -0.04, 0.13], "900 K": [-0.47, -0.3, -0.12, 0.1]}, "conductivity_mass_in_electron_masses": {"300 K": [1.3, 1.3, 1.4, 1.6], "600 K": [1.5, 1.5, 1.6, 1.8], "900 K": [1.8, 1.8, 1.8, 2.0]}, "seebeck_mass_in_electron_masses": {"300 K": [2.2, 2.3, 2.5, 2.2], "600 K": [2.3, 2.3, 2.3, 2.0], "900 K": [2.1, 2.1, 2.1, 1.9]}, "highest_power_factor_over_relaxation_time_1e10_W_per_m_K2_s": {"300 K": 12, "600 K": 23, "900 K": 30}, "doping_at_that_power_factor_per_cm3": {"300 K": 3e+20, "600 K": 5e+20, "900 K": 7e+20}, "seebeck_coefficient_at_that_power_factor_microvolt_per_K": {"300 K": 147, "600 K": 170, "900 K": 178}, "gap_of_these_bands_eV": 0.98}, "structure": {"cell": {"a": 7.79, "b": 12.387, "c": 8.811}, "sites": [["Ag", "4a", 0, 0.1426, 0], ["Ag", "8b", 0.1927, 0.0592, 0.3485], ["Ag", "8b", 0.1845, 0.3776, 0.161], ["Sb", "4a", 0, 0.3267, 0.5645], ["S", "4a", 0, 0.0254, 0.6522], ["S", "4a", 0, 0.4843, 0.9713], ["S", "8b", 0.2318, 0.2659, 0.3974]], "relaxed_in": "r²SCAN", "starting_structure": "a measured one from the Crystallography Open Database"}, "ground_state": {"method": "r²SCAN", "program": "dft", "energy_above_hull_meV_per_atom": 8, "magnetic_order": "none"}, "notes_on_the_results": {"notes": ["The undoped crystal's own electrons and holes change the coefficient by 10 μV/K or more up to 10¹⁸ per cm³ at 900 K, and the second set's often at heavier doping and lower temperature too. Those values hang on the gap, and on giving electrons and holes the same relaxation time. r²SCAN usually makes a gap too narrow. HSE06 gives these bands a gap of 1.54 eV.", "The bands have a gap of 0.98 eV, against a gap of 1.01 eV without spin–orbit coupling.", "Within 0.3 eV of their top, the valence bands have maxima at a point near k = (0, 0.2, 0) (2 valleys, in one spin–orbit branch), at Γ (one valley, in one spin–orbit branch, 0.02 eV lower), at Γ (one valley, 0.10 eV lower) and at Γ (one valley, 0.28 eV lower). Here k is in the reciprocal axes of the conventional cell. Valleys with a barrier of under 15 meV between them count as one. Where the coupling parts the spins, a valley that is named for a point may lie beside it. Where two bands cross, the interpolation can make the crossing look like a valley.", "The sums count the calculated bands' states within 1.2 eV of the band edges, with BoltzTraP2's limit on the Fermi function's argument (fd._FD_XMAX) set to 60. For the second set, our script finds the mean squared velocity at each energy in bins of 0.005 meV, on up to eight randomly shifted k-meshes.", "BoltzTraP2 interpolated the bands from 358 k-points that symmetry leaves distinct, and misses further points near the edges by about 1 meV. The crystal's lattice planes lie up to 8.8 Å apart, so each k-point near a band edge was put on a line of 12 across the zone, at right angles to those planes. As a check, the sums were repeated with lines of half as many, and with a Fourier series that is smoother from one line to the next, each time with other random shifts. That changes the given tables of Seebeck coefficients and conductivities by 5% or less, with a coefficient's size taken as at least 86 μV/K and at most 500. Any that it changes by over 5%, or doesn't give, is null, as is an axis's coefficient wherever its conductivity is. So is any mass or power factor that rests on one, or itself changes by over 10%, or whose best doping isn't settled.", "The undoped values hang on the gap, and the coefficient above all on the assumption that electrons and holes have the same relaxation time. At 600 K they hold only for a perfect crystal, since a real one's defects can outnumber so few carriers. At 300 K so few carriers cross the gap that they aren't given."]}, "run_times": {"this_property": ["r²SCAN+SOC single point with band energies, 3 runs (20 atoms, 36 k-points): from 53 s (bands at 24 k-points) to 2.0 min (bands at 86 k-points) on 16 vCPUs (AMD EPYC), summing to 4.3 min.", "r²SCAN+SOC single point with band energies, 2 runs (20 atoms, 36 k-points, bands at 109 k-points): 3.6 to 5.8 min each on 16 vCPUs (Intel Xeon).", "BoltzTraP2, band interpolation and Boltzmann transport, 3 runs (20 atoms, 26 bands): from 15 s to 21 s (both of those: 358 irreducible k-points) on 4 vCPUs (AMD EPYC), summing to 56 s.", "BoltzTraP2, band interpolation and search for valleys (20 atoms, 26 bands, 146 irreducible k-points): 2 s on 4 vCPUs (AMD EPYC).", "Together these used 3.7 vCPU-hours."]}}